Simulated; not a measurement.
{"fragment": "MoCl4", "formula": "MoCl4", "covered_by": "NH*, 14 in the cell, or 12.6 a nm²", "face": "Mo(321)", "about": "Part of a network of reactions for the thermal atomic layer deposition of Mo on itself. The slab was cut from the crystal at rev-vdW-DF2's lattice (a = 3.149 Å), and is 8.2 Å thick, with its lowest 45% of atoms held. It has narrow (110) terraces, between close-packed steps. In rev-vdW-DF2's tests of this slab with Cl, CO and an adatom, a finer k-mesh than the energies' moved an energy of adsorption by up to 0.02 eV (0.9%), a wider cell (where the site was the same) by 0.010 eV (0.5%), and more held layers by 0.007 eV (0.4%), where the percentages are of those energies' mean size.", "method": "Plane-wave PAW DFT in our DFT code. rev-vdW-DF2 made the structures and vibrations, from starts that learned potentials proposed, and r²SCAN+rVV10, optB88-vdW and RPBE are single points on those structures. optB88-vdW is close kin to rev-vdW-DF2, so their agreement shows little. RPBE has no dispersion, so it binds large fragments too weakly, to the slab and to each other. A star marks what is adsorbed. Energies are electronic, with no zero-point energy unless they say so. PET-MAD ran with D3 dispersion. The slab is Mo66, with its lowest 30 atoms held, in a cell of 1.11 nm² by 25 Å, with a dipole correction. Its k-mesh is 2×2 shifted for structures and 3×3 for energies, which are extrapolated from a Gaussian smearing of 0.2 eV. Each energy had a search for lower electronic states. rev-vdW-DF2's also tested for a magnet, and the other methods have spin only where it found one. In a bond or a structure the slab's atoms are marked (s) and the layer's (l), and z is from the slab's highest atom under the layer alone. Atoms count as bonded within 1.22 times the sum of their covalent radii plus 0.1 Å, and hollows of different stacking aren't told apart. Wavenumbers are with the slab held still, so by the reduced mass the stretch of a bond to one of its atoms is too low, by up to about half where that atom is much the lighter. The layer is held still too, so the stretch of a heavy atom's bond to one of its light atoms can be several times too low. The layer's copies are spectators, and whatever the equation names is added to them. Every structure has that same count, which stay whole on the slab but are arranged anew, and its energy is taken against the layer alone, as its own search arranged it, which needn't be the lowest way. What is added can squeeze the spectators into the rest of a small cell, which can cost more than on a wide face at this coverage. Only a metal atom that is added, bare or in a complex, may bond to spectators, and not if one of its ligands is their like. Any other bond to one counts as another species, and so as another step. Whether such a layer would form, or last at a process's temperature, isn't tested here.", "the_layer_alone_in_rev-vdW-DF2": {"copies_by_their_bonds": {"N to 3 Mo": 6, "N to 4 Mo": 6, "N to 2 Mo": 2}}, "known_errors": ["Against 9 binding energies of H, O and small molecules on Ru, Rh and Ir, derived from measurements, the mean absolute error was 0.33 eV (29% of the mean size) in rev-vdW-DF2, 0.49 (43%) in r²SCAN+rVV10, 0.33 (29%) in optB88-vdW and 0.29 (25%) in RPBE. In rev-vdW-DF2, all of them were too strong. RPBE's error is mostly that of NH₃ and two alkanes, which it binds too weakly or not at all. In rev-vdW-DF2, 7 differences between them of over 0.2 eV (0.61 on average) were 25% off, and 100% had the right sign. So rev-vdW-DF2 missed our pass mark (0.2 eV and 25%, with differences under 50% off and 85% right in sign). Trends between faces are barely tested. No measured case had a halogen, a precursor or a large ligand, or was on Mo or a compound.", "In all 26 whole reactions that were checked against tabulated enthalpies (of metal halides, carbonyls and RuO₄), all four methods put the way from the gaseous precursor to the film too far uphill, by a mean 1.6 to 1.9 eV a molecule (47% to 57% of the mean size). Their spread doesn't show this error, and how it's shared among the steps is unknown.", "That check is of clean faces. Among spectators only two values were checked, water's binding among O on Ru and CO's barrier to burning among O on Rh (with 0.44 of a layer, against the measured 0.5), and the mean absolute error was 0.18 eV (20% of the mean size) in rev-vdW-DF2, 0.33 (37%) in r²SCAN+rVV10, 0.18 (21%) in optB88-vdW and 0.27 (30%) in RPBE. These are too few for a pass.", "A lower arrangement may exist. A fragment that is no step's reactant has seldom had such a start.", "Of 161 random states and tops on covered faces, a search twice as long from another seed found one lower by over 0.1 eV for 29 (18%), by 1.12 eV at most, and only a higher one for 25. It found one for 1 of the 2 that had none.", "In 14 random cases with no spin in the narrower cells, VASP's r²SCAN+rVV10 gave the saddles' heights over their two ends within 0.008 eV of this program's on average (1.0% of their mean size), and 0.04 eV at worst."], "search": "The learned potential PET-MAD relaxed 56 starts, and then 32 changes to the lowest. The starts brought the free molecule down onto the layer or into a hole in it, or took its poses from the clean face, so a lower form may lie behind a barrier. Some were set aside, as two spectators came within bonding distance (22 starts); it broke up (8 starts). Another learned potential relaxed the lowest again. DFT relaxed 2 of the proposed structures.", "reaction": "MoCl4(g) → MoCl4*", "its_energy_eV": {"covered": {"rev-vdW-DF2": -4.69, "r²SCAN+rVV10": -5.06, "optB88-vdW": -4.73, "RPBE": -2.72, "range": "2.34 eV, 54% of their mean size (0.37 eV without RPBE)", "signs": "agree"}, "clean": {"rev-vdW-DF2": -5.97, "r²SCAN+rVV10": -6.21, "optB88-vdW": -5.9, "RPBE": -3.86}}, "rise_from_the_clean_face_eV": {"rev-vdW-DF2": 1.27, "r²SCAN+rVV10": 1.15, "optB88-vdW": 1.17, "RPBE": 1.14, "range": "0.13 eV, 11% of their mean size (0.12 eV without RPBE)", "signs": "agree"}, "in_rev-vdW-DF2": {"bonded": "Mo to 2 Mo; Cl to 2 Mo (×2)", "bonded_on_the_clean_face": "Mo to 4 Mo; Cl to 2 Mo (×3); Cl to 1 Mo", "bonds_to_the_slab_Å": {"Mo1–Mo(s)": [2.52, 2.57], "Cl4–Mo(s)": [2.56, 2.78], "Cl5–Mo(s)": [2.54, 2.87]}, "own_bonds_Å": {"Mo1–Cl2": 2.36, "Mo1–Cl3": 2.35, "Mo1–Cl4": 2.57, "Mo1–Cl5": 2.5}, "bader_charge_e": -1.27, "bader_charges_e": {"Mo1": 1.06, "Cl2": -0.6, "Cl3": -0.57, "Cl4": -0.59, "Cl5": -0.58}, "work_function_eV": {"the_layer_alone": 3.3, "with_it": 4.43}, "moment_of_the_cell_μB": 0.85, "wavenumbers_cm-1": "64 77 79 117 122 134 140 142 148 173 193 236 265 301 353", "to_the_nearest_spectators_Å": ["Cl2–H(l) 2.28", "Mo1–H(l) 2.89", "Cl5–N(l) 3.12"], "structure_Å": "Mo1 0.00 0.00 2.26; Cl2 1.58 1.64 2.86; Cl3 -1.42 -1.46 3.42; Cl4 1.91 -1.72 2.18; Cl5 -1.76 1.78 2.27; Mo(s) -1.19 0.64 0.07; Mo(s) 0.60 -1.10 0.07; Mo(s) 2.70 -3.06 -0.13; Mo(s) -3.31 2.57 -0.01; H(l) 2.94 2.88 1.51; H(l) 2.37 0.73 0.76; N(l) -4.05 3.73 1.43"}, "doubts": ["Some of these results are doubtful; see the notes after them."], "notes_on_the_results": {"doubts": ["On PET-MAD 10 of 56 starts of MoCl4* broke up, so it may split where it reaches the slab, as most of those starts put it in a ready hole in the layer. Its state is only the lowest that stayed whole.", "In rev-vdW-DF2 1 of 5 starts of MoCl4* on the clean face didn't stay as they were. The lowest of those became MoCl2* + 2 Cl*, 1.58 eV below the given state, which may be short-lived.", "On PET-MAD 82 of 112 starts of MoCl4* on the clean face broke up, so it may split as it lands. Its state is only the lowest that stayed whole."]}, "run_times": ["a search for a fragment's layers with the learned potential PET-MAD (114 atoms): 2,376 s on 16 vCPUs (AMD EPYC).", "anneals by molecular dynamics, and relaxations with a learned potential, and not DFT (94 atoms): 99 s on one shared H100.", "relaxations with a learned potential, and not DFT, 2 runs (94 to 99 atoms): 1 s each on one shared H100.", "rev-vdW-DF2 relaxation of a slab in our DFT code, 7 runs (94 to 99 atoms): 85 to 546 s each on 16 vCPUs (AMD EPYC, Intel Xeon).", "rev-vdW-DF2 single point on a slab in our DFT code, with a search for lower electronic states, 6 runs (94 to 99 atoms): 27 to 829 s each on 16 vCPUs (AMD EPYC, Intel Xeon).", "a search for a fragment's poses with the learned potential PET-MAD (71 atoms): 884 s on 16 vCPUs (AMD EPYC).", "a search for a fragment's poses among spectators with the learned potential PET-MAD (99 atoms): 756 s on 16 vCPUs (AMD EPYC).", "r²SCAN+rVV10 single point on a slab in our DFT code, with a search for lower electronic states, 4 runs (94 to 99 atoms): 178 to 4,521 s each on 16 vCPUs (AMD EPYC, Intel Xeon).", "optB88-vdW single point on a slab in our DFT code, with a search for lower electronic states, 4 runs (94 to 99 atoms): 66 to 352 s each on 16 vCPUs (AMD EPYC).", "RPBE single point on a slab in our DFT code, with a search for lower electronic states, 4 runs (94 to 99 atoms): 52 to 823 s each on 16 vCPUs (AMD EPYC, Intel Xeon).", "rev-vdW-DF2 force constants of an adsorbate by finite differences in our DFT code (99 atoms): 2,149 s on 16 vCPUs (Intel Xeon).", "rev-vdW-DF2 relaxation with a molecule's height held in our DFT code, with the learned potential PET-MAD choosing the steps (99 atoms): 394 s on 16 vCPUs (AMD EPYC)."]}